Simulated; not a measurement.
{"title": "A matched pair for the selective deposition of HfO₂: HfCl₄, with no inhibitor, on Ru(10-10) and on SiO₂", "precursor": "HfCl₄ [hafnium tetrachloride]", "series": ["Selective deposition: HfCl₄ [hafnium tetrachloride], with no inhibitor, on two surfaces. The first is each member in turn, and the second is amorphous SiO₂ with 4.1 OH per nm²", "Selective deposition: each precursor, with no inhibitor, on two surfaces. The first is bare Ru(10-10), and the second is amorphous SiO₂ with 4.1 OH per nm²"], "method": "Plane-wave PAW DFT, on periodic slabs. Learned potentials quenched any glass and proposed the poses and paths, and r²SCAN+rVV10 refined the lowest, so it gives the structures, bond lengths and charges. The other functionals' energies are single points on those structures, with hybrids only where the slab has a gap. A lower pose or path may exist, and only a few sorts of first reaction were searched.", "known_errors": "Such calculations failed our test of whether they predict a measured selectivity. A kinetic rule, which we fixed beforehand, turned their energies into a call of growth on one surface, on the other, or with no selectivity. It was right for 22 of 50 published cases (44%), where always saying “no selectivity” is right for 25. Of the 25 selective cases it got 6 and had 3 backwards, and it called 9 of the other 25 selective. Where all the functionals agreed it was right for 19 of 38. On 24 further cases it got 11, as does that same guess. This tests the slabs, the energies and that rule together, and says nothing of any one energy's accuracy. The simpler comparisons of rates that are given here weren't tested themselves, and neither they nor the methods' agreement should be read as a forecast of whether or where a film grows. Each surface is one small, ideal patch, which is taken to stay as it is. A rate is that of the most reactive site that was found, however scarce, so a face with few such sites can seem as reactive as one with many. Steps, grain boundaries, dirt, later reactions, the precursor's decomposition in the gas and the growth of nuclei are left out, so a ratio of first steps' rates isn't a film's selectivity. This method's transition states missed our check against measurements: r²SCAN+rVV10 put 18 of 19, mostly of small molecules on silicon and metals, lower against the gas than experiments do, and was off by 0.38 eV on average (76% of their mean size, or 3.7 decades in a rate at 250 °C), and rev-vdW-DF2 by 0.30 eV (59%). A second check judged r²SCAN+rVV10's mean errors by pass marks that we fixed beforehand. Its measurements are mostly of small molecules, and its desorptions mostly of weakly bound ones, near 200 K. The 55 free-energy barriers to desorption from metals were 22% off, mostly too high, which passes, but is no better than guessing one value for all (rev-vdW-DF2 was 30% off, mostly too low, and misses). Without Au and Ag r²SCAN+rVV10's error is 32%, which would miss. The 31 on bare oxides and graphite were 18% off, which passes (rev-vdW-DF2 was 29% off, and misses). The 20 prefactors of desorption were 1.5 decades off, mostly too high, which only just passes, but is no better than guessing one value for all. The 16 free-energy barriers to a first reaction on metals were 26% off, mostly too low, which misses (rev-vdW-DF2 was 26% off, mostly too low, and misses). The 14 free-energy barriers to a layer's decomposition on metals were 51% off, mostly too high, which misses, and is no better than guessing one value for all (rev-vdW-DF2 was 50% off, and misses). The worst was four times too high, in a perfect layer that left its fragments no free site, and 3 more layers gave no value. The 10 chances that a precursor reacts at a collision were 4.2 decades off, too high in 8, which misses, and is no better than guessing one value for all (rev-vdW-DF2 was 4.0 decades off, too high in 8, and misses). About half of those references are our estimates from the dose that saturates a face, whereas the calculation is for its best site. The 12 chances that H₂ or CH₄ reacts at a collision with a metal were 1.6 decades off, too high in 12, which passes (rev-vdW-DF2 was 1.0 decades off, too high in 10, and passes). The 43 full layers' densities were 27% off, which misses. On metals the outcome was right for 42 of 43 molecules that react on heating, and 18 of 27 that leave whole, which misses. Another 5 of its slowest cases hadn't ended. No rate was checked for a precursor of Mo, Ru or Hf, on a native oxide, or for any precursor on a layer. The SiO₂ slab isn't in its lowest form. The values here count from the slab as it was prepared, unless they say otherwise.", "definitions": "Energies are electronic ones, in eV, with no zero-point term. A binding energy, a top and a reaction energy count from the surface and the molecule apart, and are negative where they lie lower. A reaction's top is its highest saddle, or what stands in for one, and its products may lie higher still. Its barrier is that top above the whole molecule's bound state, as it's given. No barrier was searched between that state and the gas or a path's start, so the desorption barrier is taken as the binding's size. A reaction's values are those of the site where its path was followed, and its product may lie lower at another. A table of the fastest reaction's rates takes each method's own fastest at each temperature. A star marks what is bound to the surface, and ·H a molecule or ligand that has taken up a hydrogen.", "rates": {"about": "Rates are by transition-state theory, from each named method's energies on r²SCAN+rVV10's structures, with a value for each temperature. The spread is the range of the methods' logarithms. rev-vdW-DF2 and optB88-vdW are close kin, so their agreement shows little. Gases are ideal, with their translation, rigid rotation, symmetry number and spin. Calculated vibrations are r²SCAN+rVV10's harmonic ones, of the whole molecule and of the surface's light atoms that it engages. A small imaginary one counts as real, and any under 50 cm⁻¹ is raised to that. Every site is taken to cover 0.2 nm², to match the calculated one, to ignore its neighbours and to trap each molecule that strikes it while it's empty. Desorption follows from that by detailed balance. “At once” marks a constant over kT/h, about 10¹³ s⁻¹, where this theory fails and no spread is given. A reaction's rate is how fast an unreacted site is converted for good, if that were its only reaction. A product can fall back until its by-product leaves, or until a further step uses it up, which is assumed to take a second. Only the time that a site spends unreacted is counted, so a rate can exceed that step's. The rate includes the wait for a molecule, so it can't exceed the collisions, and methods that all reach that limit may still differ on the barrier. Tunnelling, other conformers and a weakly bound molecule's free gliding are left out, so the spread isn't the whole error. These are single steps on an ideal face, and not rates of growth.", "celsius": [150, 250, 350], "pressures_Pa": {"precursor": 10}}, "surfaces": {"Ru(10-10)": {"is": "bare Ru(10-10)", "note": "In r²SCAN+rVV10 this slab is slightly lower with weak magnetic moments, which are probably an artefact of the functional.", "work_function_eV": {"r²SCAN+rVV10": 4.86}}, "SiO₂": {"is": "amorphous SiO₂ with 4.1 OH per nm²", "note": "This is one patch of 1.5 nm² of one glass, whose sites differ from each other and from other patches'. It has strained small rings, and hollows about 5 Å deep.", "slab's_band_edges_from_the_vacuum_eV": {"r²SCAN+rVV10": {"highest_filled": -8.15, "lowest_empty": -1.93}, "HSE06-D3(BJ)": {"highest_filled": -9.09, "lowest_empty": -1.75}}}}, "precursor_on_the_clean_surfaces": {"Ru(10-10)": {"cell": "0.92 nm², 64 atoms before the gas, 3×3 k-points and 510 eV", "whole_molecule": {"held_by": "5 bonds between its Hf and the face's Ru and 4 bonds between its Cl and the face's Ru", "shortest_distances_Å": {"its Hf to the face's Ru": 2.56, "its Cl to the face's Ru": 2.43}, "its_most_stretched_bond": "Hf–Cl, by 9%", "bader_charge_of_the_bound_molecule_e": -0.34, "binding_energy_eV": {"r²SCAN+rVV10": -4.35, "rev-vdW-DF2": -3.94, "optB88-vdW": -3.86, "spread": "0.49 eV (11%)"}, "vibrations": "calculated", "desorption": {"log10_prefactor_per_second_at_250_C": 17.6, "log10_rate_constant_per_second": {"r²SCAN+rVV10": [-33.0, -23.3, -16.8], "rev-vdW-DF2": [-28.1, -19.3, -13.4], "optB88-vdW": [-27.2, -18.6, -12.8], "spread": [5.8, 4.7, 4.0]}}}, "fastest_reaction_by_r²SCAN+rVV10_at_250_C": {"equation": "HfCl₄ → HfCl₃* + Cl*", "doubts": ["Some of these results are doubtful; see the notes after them."], "sort": "scission of its Hf–Cl bond", "lengths_at_its_top_Å": {"Hf–Cl, parting": 3.27}, "bader_charge_of_the_gas's_atoms_at_its_end_e": -0.36, "barrier_eV": {"r²SCAN+rVV10": 0.27, "rev-vdW-DF2": 0.24, "optB88-vdW": 0.25, "spread": "0.03 eV (11%)"}, "top_eV": {"r²SCAN+rVV10": -4.08, "rev-vdW-DF2": -3.7, "optB88-vdW": -3.61, "spread": "0.47 eV (12%)"}, "reaction_energy_eV": {"r²SCAN+rVV10": -4.16, "rev-vdW-DF2": -3.79, "optB88-vdW": -3.69, "spread": "0.47 eV (11%)"}, "vibrations": "calculated", "log10_prefactor_per_second_at_250_C": 12.8, "notes_on_the_results": {"doubts": ["By r²SCAN+rVV10 at 250 °C its product mostly falls back, so its rate rests on the assumed further step, and would be higher if that is quicker, as when its parts move apart on the metal or one of them desorbs."]}}, "log10_rate_of_the_fastest_reaction_per_site_per_second": {"r²SCAN+rVV10": [-1.7, -1.2, -1.0], "rev-vdW-DF2": [-1.2, -0.8, -0.6], "optB88-vdW": [-1.5, -1.1, -0.8], "spread": [0.5, 0.4, 0.4]}}, "SiO₂": {"cell": "1.45 nm², 101 atoms before the gas, 1×1 k-points and 540 eV", "whole_molecule": {"held_by": "2 bonds between its Hf and the face's O and 2 hydrogen bonds between its Cl and the face's H", "shortest_distances_Å": {"its Hf to the face's O": 2.32, "its Cl to the face's H": 2.36}, "its_most_stretched_bond": "Hf–Cl, by 6%", "bader_charge_of_the_bound_molecule_e": -0.04, "binding_energy_eV": {"r²SCAN+rVV10": -1.32, "rev-vdW-DF2": -1.03, "optB88-vdW": -1.28, "HSE06-D3(BJ)": -1.36, "ωB97M-V": -1.44, "spread": "0.41 eV (31%)"}, "vibrations": "calculated", "desorption": {"log10_prefactor_per_second_at_250_C": 17.4, "log10_rate_constant_per_second": {"r²SCAN+rVV10": [3.0, 5.7, 7.6], "rev-vdW-DF2": [6.4, 8.5, 9.9], "optB88-vdW": [3.5, 6.2, 8.0], "HSE06-D3(BJ)": [2.5, 5.4, 7.3], "ωB97M-V": [1.6, 4.6, 6.7], "spread": [4.8, 3.9, 3.2]}}}, "fastest_reaction_by_r²SCAN+rVV10_at_250_C": {"equation": "O–H* + HfCl₄ → O–HfCl₃* + HCl", "sort": "exchange of its Cl with the face's O–H", "lengths_at_its_top_Å": {"O–H, parting": 1.39, "H–Cl, forming": 1.43, "Hf–O, forming": 2.1}, "barrier_eV": {"r²SCAN+rVV10": 0.59, "rev-vdW-DF2": 0.57, "optB88-vdW": 0.59, "HSE06-D3(BJ)": 0.63, "ωB97M-V": 0.72, "spread": "0.15 eV (25%)"}, "top_eV": {"r²SCAN+rVV10": -0.73, "rev-vdW-DF2": -0.47, "optB88-vdW": -0.69, "HSE06-D3(BJ)": -0.73, "ωB97M-V": -0.72, "spread": "0.26 eV (36%)"}, "reaction_energy_with_the_by_product_in_the_gas_eV": {"r²SCAN+rVV10": -0.56, "rev-vdW-DF2": -0.43, "optB88-vdW": -0.59, "HSE06-D3(BJ)": -0.66, "ωB97M-V": -0.67, "spread": "0.24 eV (43%)"}, "desorption_barrier_of_the_by_product_eV": {"r²SCAN+rVV10": 0.5, "rev-vdW-DF2": 0.4, "optB88-vdW": 0.49, "HSE06-D3(BJ)": 0.43, "ωB97M-V": 0.49, "spread": "0.10 eV (20%)"}, "vibrations": "calculated", "log10_prefactor_per_second_at_250_C": 12.5}, "log10_rate_of_the_fastest_reaction_per_site_per_second": {"r²SCAN+rVV10": [4.2, 4.1, 4.0], "rev-vdW-DF2": [4.1, 3.7, 3.1], "optB88-vdW": [4.2, 4.1, 4.0], "HSE06-D3(BJ)": [4.2, 4.1, 4.0], "ωB97M-V": [4.1, 4.1, 4.0], "spread": [0.1, 0.4, 0.9]}}}, "comparison": {"about": "These are calculated steps on ideal slabs, and no forecast of whether or where a film grows, even where the methods agree. A rule that we built on such steps called 22 of 50 published cases of selective deposition rightly (44%), where always saying “no selectivity” gets 25. What follows comes from the same states as the rates above. The precursor's uptake is how often an empty site gains it for at least a second. Where the bound molecule stays that long, every collision is assumed to count, less any that a calculated saddle before that state turns back. Otherwise it's the collisions times the chance of its likeliest reaction that leaves its central atom there. It has a range where a product can fall back or carry that atom off, or where the whole molecule, if it ignored its neighbours, would fill most sites but leaves within a second, as the further step that uses that state up takes a second or no time. Where r²SCAN+rVV10 has a by-product leave within that second, its calculated exit is the further step, and gives no range.", "log10_of_the_precursor's_uptake_on_Ru(10-10)_over_that_on_SiO₂": {"r²SCAN+rVV10": [0.0, 0.0, 0.0], "rev-vdW-DF2": [0.1, 0.4, 1.0], "optB88-vdW": [0.0, 0.0, 0.1], "spread": [0.1, 0.4, 1.0]}, "at_250_C": "By r²SCAN+rVV10, on Ru(10-10) the precursor binds by 4.4 eV and stays, and is assumed to be taken up at every collision, which is an upper limit, as any barrier on its way in is left out. On SiO₂ the precursor is taken up by reacting (O–H* + HfCl₄ → O–HfCl₃* + HCl), at about 10^4 s⁻¹. Its calculated uptake is within tenfold on the two by all 3 methods. It's over 1 s⁻¹ on both by all 3 methods."}, "run_times": {"about": "Measured hours of all the calculations that this pair draws on, most of which other records share. A card is a GPU.", "programs": ["dft", "dft", "PET-MAD-S 1.6.0", "simple-dftd3 1.7"], "r²SCAN+rVV10": {"core_hours": 237.97}, "rev-vdW-DF2": {"core_hours": 13.92}, "optB88-vdW": {"core_hours": 8.37}, "HSE06-D3(BJ)": {"core_hours": 0.09, "card_hours": 0.02}, "ωB97M-V": {"core_hours": 0.2, "card_hours": 0.05}, "searches, and other runs": {"core_hours": 49.7, "card_hours": 0.03}}}